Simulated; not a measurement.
{"reaction": "B(NMe2)(OiPr)2 → B(OiPr)2 + NMe2", "what": "Loss of NMe2 from (dimethylamino)diisopropoxyborane as a radical, in the gas", "ligands": {"NMe2": "dimethylamido", "OiPr": "isopropoxo"}, "about": "Each species is calculated as one uncharged molecule in vacuum, in its lowest form found, whatever its form in a real solid, liquid or vapour. Molecules are chosen to fill series, and some have never been made.", "series": ["Loss of NMe2 from M(NMe2)(OiPr)2 as a radical, in the gas", "Loss of X from B(OiPr)2X as a radical, in the gas", "Loss of NMe2 from B(NMe2)Z2 as a radical, in the gas", "Loss of NMe2 from B(NMe2)ₙ(OiPr)₃₋ₙ as a radical, in the gas"], "method": {"program": "The DFT code, in Gaussian basis sets, with all electrons and scalar relativity (X2C).", "structures": "Shapes, conformers and spins were searched with the learned potential OrbMol-v2. The lowest few of each spin were then relaxed in PBE0-D3(BJ), which also gave the harmonic vibrations. That used x2c-TZVPPall on C and H, and the energies' basis on other atoms.", "energies": "Single points on those structures, each with a search for lower electronic states, in x2c-TZVPPall (quadruple zeta from K on) with added diffuse functions, and with no counterpoise correction. Open shells are unrestricted, and so is a singlet where that lowers it. Each species has the spin that is lowest in ωB97M-V, which is the main method. ωB97M(2) is a double hybrid.", "CCSD(T)": "On restricted Hartree–Fock orbitals, in x2c-TZVPPall, plus MP2's change on going to x2c-QZVPPall with added diffuse functions. Hf to Hg instead have cc-pwCVTZ-PP and cc-pwCVQZ-PP, with core potentials. The valence is correlated, with any shells just under it, and the rest is frozen. It isn't extrapolated to a complete basis.", "thermal_terms": "An ideal gas at 1 bar, of rigid rotors with PBE0-D3(BJ)'s unscaled harmonic vibrations. The entropy of modes under about 100 cm⁻¹ is damped by Grimme's formula. Only one conformer counts, so entropies and free energies of floppy molecules are rough. All the methods share these terms, and the spin–orbit shift.", "charges_and_bond_orders": "Intrinsic charges and spin populations come from the DFT code's own form of intrinsic atomic orbitals, and bond orders are Wiberg–Mayer indices in similar orbitals.", "spin_orbit_coupling": "Only degenerate radicals' first-order lowering is counted, from their PBE0 orbitals, or for a free atom from the DFT code's built-in PBE atom."}, "check_against_measurements": "This reaction counts as unchecked, as the check had too few cases like it. On 36 measured main-group bond enthalpies (nearly all to H, halogens or alkyls, and none of them to Ga or In), ωB97M-V is off by a mean of 10 kJ/mol (3.1%), and passes the marks that were set beforehand.", "check_of_the_search": "Of 139 random reactions that were searched again, with 2.5 times the effort and other random starts, 0 of 263 species and 2 of 32 saddles came out over 4 kJ/mol lower. The largest fall in a barrier was 41 kJ/mol (13%). The reaction enthalpies moved by a mean of 0.1 kJ/mol (0.04%). That leaves out 1 whose repeat hadn't ended.", "products_less_reactants": {"enthalpy_at_298_K_kJ_per_mol": {"ωB97M-V": 480.4, "PBE0-D3(BJ)": 454.0, "r²SCAN-D4": 435.7, "ωB97M(2)": 478.1, "CCSD(T)": 475.7}, "agreement": "The 5 values agree on its sign. They span 45 kJ/mol, or 9% of ωB97M-V's.", "its_parts_kJ_per_mol": {"ωB97M-V electronic energy": 497.6, "spin–orbit shift": 0.0, "PBE0-D3(BJ) zero-point energy": -21.3, "heating to 298 K": 4.1}, "PBE0-D3(BJ)_entropy_at_298_K_J_per_mol_K": 208, "ωB97M-V_Gibbs_energy_at_1_bar_kJ_per_mol": {"298 K": 418, "500 K": 375, "700 K": 333}, "D3(BJ)_dispersion's_part_of_PBE0's_value_kJ_per_mol": 18.0}, "the_broken_bond_in_PBE0-D3(BJ)": {"ligand": "NMe2", "distances_Å": {"B–N": 1.41}, "bond_order": 1.19, "relaxed_force_constant_N_per_m": 602, "ligand's_intrinsic_charge_e": -0.08, "ligand's_Bader_charge_e": -0.72, "electronic_energy_to_part_the_unrelaxed_fragments_kJ_per_mol": 512, "their_relaxation_afterwards_kJ_per_mol": {"the rest": -40, "the ligand": -1}}, "ceilings_on_the_rate": {"method": "A rough ceiling, as no path was searched: the equilibrium constant, times the rate at which the two products would rejoin if every collision of hard spheres 5 Å across did so, and at most kT/h. A barrier to rejoining, a change of spin or the need to line up makes the real rate lower, perhaps by powers of ten. It's the forward rate alone, in the high-pressure limit, so a small molecule at a reactor's pressure can be far slower, and a surface far faster. The rates aren't checked against measurements, and an error of 10 kJ/mol changes one 8-fold at 300 °C. The methods share their entropies, whose error can be tenfold too, and isn't in the spread.", "200 °C": {"log10_of_the_rate_per_s": {"ωB97M-V": -32.2, "PBE0-D3(BJ)": -29.3, "r²SCAN-D4": -27.3, "ωB97M(2)": -32.0, "CCSD(T)": -31.7}, "spread_across_methods_in_powers_of_ten": 4.9, "in_ωB97M-V": {"set_by": "the products' parting", "ΔH_kJ_per_mol": 480, "log10_of_the_prefactor_of_exp(−ΔH/RT)_per_s": 20.7}}, "300 °C": {"log10_of_the_rate_per_s": {"ωB97M-V": -23.0, "PBE0-D3(BJ)": -20.6, "r²SCAN-D4": -18.9, "ωB97M(2)": -22.8, "CCSD(T)": -22.6}, "spread_across_methods_in_powers_of_ten": 4.1, "in_ωB97M-V": {"set_by": "the products' parting", "ΔH_kJ_per_mol": 479, "log10_of_the_prefactor_of_exp(−ΔH/RT)_per_s": 20.7}}, "400 °C": {"log10_of_the_rate_per_s": {"ωB97M-V": -16.5, "PBE0-D3(BJ)": -14.5, "r²SCAN-D4": -13.1, "ωB97M(2)": -16.4, "CCSD(T)": -16.2}, "spread_across_methods_in_powers_of_ten": 3.5, "in_ωB97M-V": {"set_by": "the products' parting", "ΔH_kJ_per_mol": 479, "log10_of_the_prefactor_of_exp(−ΔH/RT)_per_s": 20.6}}}, "species": [{"species": "B(NMe2)(OiPr)2", "name": "(dimethylamino)diisopropoxyborane", "formula": "C8H20BNO2", "spin": "singlet", "starts_relaxed": {"by the learned potential": 40, "by DFT, until clearly higher": 2}, "in_PBE0-D3(BJ)": {"bonds_to_the_centre": [{"ligand": "NMe2", "count": 1, "distances_Å": {"B–N": 1.41}, "bond_order": 1.19, "relaxed_force_constant_N_per_m": 602, "ligand's_intrinsic_charge_e": -0.08}, {"ligand": "OiPr", "count": 2, "distances_Å": {"B–O": 1.38}, "bond_order": 1.03, "relaxed_force_constant_N_per_m": 535, "ligand's_intrinsic_charge_e": -0.24}], "angles_degrees": {"N–B–O": [118], "O–B–O": [123]}, "centre's_charge_e": {"intrinsic": 0.56, "Bader": 2.33}, "dipole_moment_D": 0.91, "highest_filled_level_eV": -6.35, "orbital_gap_eV": 6.13, "zero_point_energy_kJ_per_mol": 750.7, "entropy_at_298_K_J_per_mol_K": 513, "strongest_harmonic_infrared_bands_[cm⁻¹,km/mol]": [[1234, 455], [1347, 400], [1399, 212], [1568, 312], [3003, 196]], "atoms_Å": "B 0.000 0.000 0.000; C 0.398 2.464 0.193; N -0.260 1.251 0.598; C -1.207 1.426 1.667; H 1.099 2.257 -0.612; H 0.945 2.915 1.031; H -0.327 3.207 -0.162; H -1.994 2.136 1.383; H -1.669 0.473 1.915; H -0.719 1.820 2.566; C 3.110 -0.561 -0.909; C 1.749 -1.052 -1.365; C 1.729 -1.398 -2.837; O 0.790 -0.034 -1.131; H 3.092 -0.309 0.153; H 3.872 -1.327 -1.067; H 3.395 0.332 -1.470; H 1.491 -1.942 -0.780; H 2.459 -2.178 -3.061; H 0.742 -1.751 -3.140; H 1.971 -0.515 -3.432; C -0.663 -3.502 0.507; C -1.048 -2.214 -0.187; C -2.550 -2.067 -0.330; O -0.549 -1.127 0.576; H -1.089 -3.526 1.512; H -1.032 -4.366 -0.048; H 0.422 -3.586 0.598; H -0.603 -2.195 -1.188; H -3.024 -2.074 0.653; H -2.798 -1.126 -0.825; H -2.965 -2.886 -0.921"}}, {"species": "B(OiPr)2", "name": "diisopropoxoboron", "formula": "C6H14BO2", "spin": "doublet", "⟨S²⟩_in_ωB97M-V": 0.752, "starts_relaxed": {"by the learned potential": 32, "by DFT, until clearly higher": 3}, "in_PBE0-D3(BJ)": {"bonds_to_the_centre": [{"ligand": "OiPr", "count": 2, "distances_Å": {"B–O": 1.34}, "bond_order": 1.22, "relaxed_force_constant_N_per_m": 653, "ligand's_intrinsic_charge_e": -0.17}], "angles_degrees": {"O–B–O": [122]}, "centre's_charge_e": {"intrinsic": 0.34, "Bader": 1.63}, "centre's_intrinsic_spin_population": 0.88, "dipole_moment_D": 1.0, "highest_filled_level_eV": -5.41, "orbital_gap_eV": 4.24, "zero_point_energy_kJ_per_mol": 526.6, "entropy_at_298_K_J_per_mol_K": 442, "strongest_harmonic_infrared_bands_[cm⁻¹,km/mol]": [[1145, 204], [1366, 191], [1480, 552], [1488, 203], [3137, 163]], "atoms_Å": "B 0.000 0.000 0.000; C -2.478 2.327 -0.466; C -2.081 0.919 -0.848; C -3.270 0.007 -1.043; O -1.269 0.381 0.200; H -1.596 2.954 -0.332; H -3.103 2.770 -1.243; H -3.041 2.320 0.469; H -1.484 0.944 -1.766; H -3.916 0.388 -1.836; H -2.946 -0.998 -1.314; H -3.853 -0.056 -0.122; C 2.203 -2.389 1.116; C 2.103 -0.914 0.796; C 2.990 -0.063 1.676; O 0.747 -0.503 0.992; H 1.548 -2.970 0.465; H 1.909 -2.571 2.152; H 3.227 -2.739 0.980; H 2.363 -0.749 -0.255; H 4.036 -0.351 1.555; H 2.890 0.992 1.418; H 2.715 -0.189 2.725"}}, {"species": "NMe2", "name": "dimethylaminyl radical", "formula": "C2H6N", "smiles": "C[N]C", "spin": "doublet", "⟨S²⟩_in_ωB97M-V": 0.754}], "run_times": ["search over shapes, conformers and spins, with the learned potential OrbMol-v2, 3 runs (9 to 32 atoms): 11 to 227 s each on 4 vCPUs (AMD EPYC).", "PBE0-D3(BJ) relaxations and vibrations, in the DFT code (32 atoms): 193 s on 16 vCPUs (AMD EPYC).", "single points in four functionals, with PBE0's charges and bond orders, in the DFT code (32 atoms): 168 s on 16 vCPUs (AMD EPYC).", "PBE0-D3(BJ) relaxations and vibrations, in the DFT code (23 atoms): 233 s on 8 vCPUs (AMD EPYC).", "single points in four functionals, with PBE0's charges and bond orders, in the DFT code (23 atoms): 100 s on 8 vCPUs (AMD EPYC).", "PBE0-D3(BJ) relaxations and vibrations, in the DFT code (9 atoms): 16 s on 4 vCPUs (AMD EPYC).", "single points in four functionals, with PBE0's charges and bond orders, in the DFT code (9 atoms): 31 s on 4 vCPUs (AMD EPYC).", "CCSD(T) in a triple-zeta basis, and MP2 in a quadruple-zeta one, in the DFT code (32 atoms): 58 s on one H200.", "CCSD(T) in a triple-zeta basis, and MP2 in a quadruple-zeta one, in the DFT code (23 atoms): 33 s on one H100.", "CCSD(T) in a triple-zeta basis, and MP2 in a quadruple-zeta one, in the DFT code (9 atoms): 28 s on 8 vCPUs (AMD EPYC).", "PBE0-D3(BJ) single points of the two unrelaxed fragments, in the DFT code (23 atoms): 9 s on 8 vCPUs (AMD EPYC)."]}